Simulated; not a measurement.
{"formula": "KY(NH2)4", "space_group": "C2/c", "property": "large polarons", "method": {"name": "r²SCAN, by Fröhlich's model and Feynman's solution of it, from the band masses, the Born charges and the vibrations at Γ", "program": "dft", "known_error": "In our tests on six simple semiconductors and halides, the electrons' coupling lay within 20% of the value that follows from measurements in five (listed by Devreese, arXiv:cond-mat/0004497) and was half of it in CuCl (whose measured phonon we took from memory), and holes, edges of d or f bands and compounds of Pb, Bi or Po weren't tested."}, "notes": ["Masses are in electron masses, at the polar phonons' energy from each band edge, and α is the Fröhlich coupling. The model leaves out short-range forces, which can trap a carrier whatever its α.", "Here k is in the reciprocal vectors of the cell that is given.", "The remaining notes are on the crystal's structure and ground state.", "The gap in r²SCAN is typically 20 to 30% too narrow, by our tests."], "caution": "Some of these results are doubtful; see the notes after them.", "structure": {"cell": {"a": 7.233, "b": 16.556, "c": 5.931, "beta": 120.32}, "sites": [["K", "4e", 0, 0.1945, 0.25], ["Y", "4e", 0, 0.434, 0.25], ["N", "8f", 0.2137, 0.4544, 0.7115], ["N", "8f", 0.2115, 0.3349, 0.2036], ["H", "8f", 0.1355, 0.0224, 0.2051], ["H", "8f", 0.1406, 0.1483, 0.7607], ["H", "8f", 0.1488, 0.3059, 0.0282], ["H", "8f", 0.216, 0.416, 0.8477]], "relaxed_in": "r²SCAN", "starting_structure": "a calculated one from the Materials Project"}, "values": {"electron_frohlich_coupling": null, "electron_polaron_binding_meV": null, "electron_polaron_mass_m_e": null, "hole_frohlich_coupling": null, "hole_polaron_binding_meV": null, "hole_polaron_mass_m_e": null, "mean_longitudinal_polar_phonon_meV": null}, "ground_state": {"method": "r²SCAN", "program": "dft", "energy_above_hull_meV_per_atom": 0, "magnetic_order": "none"}, "notes_on_the_results": {"notes": ["A vibration at Γ is imaginary, at 97i cm⁻¹, so the crystal would distort. That vibration's kinetic energy is 50% H, 24% N, 16% K and 11% Y.", "ε∞ is 2.76. What follows is for the undistorted crystal, and leaves out any vibration that stays imaginary with the long wave's own field. By the others, 1/ε∞ − 1/ε₀, as a mean over directions, is 0.225. The longitudinal polar modes that screen most lie between 24 and 71 meV. Of all this, only ε∞ counts as a value.", "Electrons, at Γ: the conductivity mass is 0.49, and α uses ⟨√m⟩² = 0.49. Summed over the polar modes, α is 2.68, and with a mean phonon of 49 meV the length √(ħ/2mω) is 12.6 Å. The polaron is bound by 136 meV, and its mass is 0.84. None of these numbers for the electrons counts as a value, since the crystal would distort.", "Holes, at a point near k = (0.53, 1, −0.22): the conductivity mass is 3.5, and α uses ⟨√m⟩² = 4.5. Summed over the polar modes, α is 8.23, and with a mean phonon of 49 meV the length √(ħ/2mω) is 4.2 Å. The polaron is bound by 495 meV, and its mass is 490. With the band's anisotropy, the coupling is taken to add to the polaron's mass as α = 10.47 would in a round band. By direction and band, the masses run from about 1.5 to 14 or more, so one mass stands for them only roughly. The polaron's binding and mass are unsure, since so strongly coupled a carrier may well trap itself and hop, which a large polaron's model doesn't describe. None of these numbers for the holes counts as a value, since the crystal would distort, and since in r²SCAN another valley at the zone-boundary point k = (0, 1, 0), or a flat stretch of the band, lies within 0.05 eV of their edge, and the model leaves that out."]}, "run_times": {"this_property": ["r²SCAN DFPT Γ-point phonons, permittivity and Born charges with their ground state (28 atoms, 40 k-points, further k-points of its own for the field's response): 23 s on 16 vCPUs (AMD EPYC).", "r²SCAN single point with band energies, 4 runs (28 atoms, 40 k-points): from 4 s (bands at 20 k-points) to 13 s (bands at 197 k-points) on 16 vCPUs (AMD EPYC), summing to 29 s.", "r²SCAN single point with band energies (28 atoms, 40 k-points, bands at 1 k-point): 19 s on 4 vCPUs (Intel Xeon).", "Together these used 15 vCPU-minutes."]}}